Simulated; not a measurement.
{"formula": "Zr4Mo2Sn3C3", "space_group": "C2/c", "property": "plasma frequency and Fermi velocity", "method": {"name": "r²SCAN", "program": "The DFT code and BoltzTraP2 26.3.1", "known_error": "In our tests on 28 metals, its plasma frequencies missed the measured ones by 13% in the median and were mostly too high, most of all in the magnets Fe and FeSn, at 1.7 and 2.6 times the measured."}, "notes": ["BoltzTraP2 interpolated the bands from 3128 irreducible k-points. The sums over the Fermi surface are at 300 K, without spin–orbit coupling. The plasma frequency is Drude's, unscreened. All electrons are taken to have one mean free path λ, which isn't calculated. Correlations that make electrons heavier are left out.", "The remaining notes are on the crystal's structure and ground state.", "r²SCAN puts grey tin, the reference for Sn, about 0.1 eV per atom too far below white tin, the metal (against the real difference in Mehl et al., arXiv:2010.07168). So a metal's formation energy can be about 0.1 eV too high for each Sn atom, as our fit to measured intermetallics also finds, with a wide scatter. That changes its energy above the hull only where elemental Sn is a competing phase."], "structure": {"cell": {"a": 9.939, "b": 5.751, "c": 14.454, "beta": 103.4}, "sites": [["Zr", "8f", 0.113, 0.0814, 0.089], ["Zr", "8f", 0.219, 0.0848, 0.4112], ["Mo", "8f", 0.061, 0.4132, 0.924], ["Sn", "4e", 0, 0.8885, 0.25], ["Sn", "8f", 0.1537, 0.4312, 0.2496], ["C", "4c", 0.25, 0.25, 0], ["C", "8f", 0.0814, 0.2559, 0.5]], "relaxed_in": "r²SCAN", "starting_structure": "a calculated one from the Open Quantum Materials Database"}, "values": {"plasma_frequency_eV": 3.09, "rms_fermi_velocity_1e5_m_per_s": 3.47, "resistivity_times_mean_free_path_1e-16_ohm_m2": 19.9, "lowest_plasma_frequency_eV": 1.88, "highest_plasma_frequency_eV": 3.66, "resistivity_times_mean_free_path_along_best_axis_1e-16_ohm_m2": 14.7, "resistivity_times_mean_free_path_along_worst_axis_1e-16_ohm_m2": 44.2}, "ground_state": {"method": "r²SCAN", "program": "dft", "energy_above_hull_meV_per_atom": 76, "magnetic_order": "none"}, "notes_on_the_results": {"notes": ["The plasma frequency is 3.66 eV at 2° from a, 3.43 along b and 1.88 at 2° from the normal to the ab plane, with a root mean square of 3.09. On their own k-mesh, these sums have 0.51 states per eV and atom at the Fermi level.", "The resistivity times λ is 14.7 × 10⁻¹⁶ Ω m² at 4° from a, 16.6 along b and 44.2 at 4° from the normal to the ab plane, with a harmonic mean of 19.9."]}, "run_times": {"this_property": ["r²SCAN single point with band energies, 13 runs (24 atoms, 120 k-points): from 32 s (bands at 57 k-points) to 5.2 min (bands at 782 k-points) on 16 vCPUs, summing to 28 min.", "BoltzTraP2, band interpolation and Boltzmann transport, 5 runs (24 atoms, 10 bands): from 4 s (57 irreducible k-points) to 63 s (3,128 irreducible k-points) on 4 vCPUs (AMD EPYC), summing to 85 s.", "Together these used 7.6 vCPU-hours."]}}